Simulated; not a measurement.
{"formula": "Ba2InRhO6", "space_group": "Fm-3m", "property": "orbital make-up of the electronic states", "method": {"name": "r²SCAN, with Löwdin's projections of the states", "program": "our DFT code", "known_error": "In our tests on 61 crystals, our DFT code and VASP agreed within 0.05 eV on a centre and 1 point on a share nine times in ten, but another choice of orbitals often changes a share by 10 to 60% of itself, and typically moves a centre by 0.1 eV, or by 0.3 for an early metal's d and 0.7 for a metal's p."}, "notes": ["Our DFT code projects the states on free atoms' orbitals, made orthogonal by Löwdin's method, and our own script averages over energy, so counts and shares are approximate.", "A shell's centre is the mean energy of the middle 80% of its filled states, over all its element's atoms, and its marks are the means around their 10% and 90% points. Its count includes its share of the bonds, so a formally empty shell has one too.", "What a shell has below the lowest energy that is counted, as in the 2s bands of N, O and F, is left out, so its count can be short.", "Energies are from the Fermi level, and states are counted down to −12 eV, or −17 for Ba 5p and In 5s. A shell may have gaps between its marks, so its centre is a mean and needn't be a level. Weight in a distant band can pull a mark far out, and the centre too.", "Densities of states are of both spins, and are converged to about 5%, except beside narrow peaks and in dips. Those at the Fermi level are averaged over about 0.1 eV, so beside a steep edge they take in its tail.", "The rest of the states lies in shells that aren't named, such as most elements' outer s, or in no orbital, as between the atoms. Most metals' empty p shells aren't projected on, so their neighbours' counts and shares take in part of that weight.", "The empty d shell of Ba is projected on for the shares, and not for the counts.", "The d shell of Ba is wide enough to take in part of the neighbours' states, so its weight at the Fermi level can be too high.", "These states are calculated without spin–orbit coupling, which would split Ba 5p and In 5p.", "The remaining notes are on the crystal's structure and ground state.", "Without a U, r²SCAN can turn an insulating oxide or halide with moments into a metal.", "r²SCAN can give a metal moments that are too large, or that the real one lacks, and can choose the wrong order."], "caution": "The crystal's structure or ground state is in some doubt; see the notes after the results.", "values": {"filled_shells": {"Ba 5p": {"electrons_per_atom": 5.9, "centre_eV": -11.21, "lower_mark_eV": -11.5, "upper_mark_eV": -10.1}, "In 5s": {"electrons_per_atom": 0.5, "centre_eV": -6.73, "lower_mark_eV": -7.4, "upper_mark_eV": -4.2}, "In 5p": {"electrons_per_atom": 0.7, "centre_eV": -4.66, "lower_mark_eV": -8.9, "upper_mark_eV": -1.8}, "Rh 4d": {"electrons_per_atom": 6.7, "centre_eV": -4.34, "lower_mark_eV": -6.4, "upper_mark_eV": -0.6}, "O 2p": {"electrons_per_atom": 5.1, "centre_eV": -2.8, "lower_mark_eV": -5.9, "upper_mark_eV": -1.2}}, "states_at_the_fermi_level_per_eV_per_atom": 0.41, "mean_states_per_eV_per_atom_in_ranges_from_the_fermi_level": {"−1.5 to 0 eV": 0.48, "−0.3 to 0 eV": 0.29, "0 to 0.3 eV": 0.56, "0 to 1.5 eV": 0.16}, "shares_at_the_fermi_level_percent": {"Rh 4d": 48, "O 2p": 45, "Ba 5d": 4, "In 5p": 1, "the rest": 3}, "states_at_the_fermi_level_per_eV_per_atom_of_its_element": {"Ba 5d": 0.076, "In 5s": 0.002, "In 5p": 0.029, "Rh 4d": 1.96, "O 2p": 0.31}}, "structure": {"cell": {"a": 8.207}, "sites": [["Ba", "8c", 0.25, 0.25, 0.25], ["In", "4a", 0, 0, 0], ["Rh", "4b", 0.5, 0.5, 0.5], ["O", "24e", 0.2605, 0, 0]], "relaxed_in": "r²SCAN", "starting_structure": "a calculated one from the Alexandria database"}, "ground_state": {"method": "r²SCAN", "program": "our DFT code", "energy_above_hull_meV_per_atom": 8, "magnetic_order": "ferromagnetic"}, "notes_on_the_results": {"notes": ["Within 1.5 eV of the Fermi level the density of states, per eV and atom and averaged over about 0.1 eV, is highest (1.16) at the lower end of that range. Within 1.5 eV of the Fermi level it is lowest (0.006) at +0.60 eV.", "The remaining notes are on the crystal's structure and ground state.", "The Rh ions lie on a symmetry axis and, by a rough count from the net moment, may have their d level partly filled. Uniform strains that split it led to no clearly lower state, but no run started from a Jahn–Teller distortion that alternates from ion to ion. So r²SCAN could have missed a gap that needs such a distortion, or an order of the orbitals or charges.", "The ground state leaves out spin–orbit coupling, which is strong on Rh, and can change or remove the moments, and with them the order and any gap."]}, "run_times": {"this_property": ["Our DFT code, r²SCAN single point with density of states, 2 runs (10 atoms, 8×8×8 k-mesh, 14×14×14 k-mesh for the density of states, spin-polarised): 20 s each on 16 vCPUs (AMD EPYC).", "Of these, the runs added for the analysis of the shells (methods run: r²SCAN) used 5.3 vCPU-minutes.", "Of these, the runs added for the analysis of the Fermi level (methods run: r²SCAN) used 5.3 vCPU-minutes.", "A calculation may also rest on runs that weren't added for it."]}}